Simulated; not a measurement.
{"formula": "Mg3(BO3)2", "space_group": "Pnnm", "property": "the electronic and static permittivities, Born charges and optical vibrations at Γ", "method": {"name": "the dielectric response, starting from the crystal as relaxed in HSE06+D3", "program": "our DFT code", "run_in": "HSE06+D3", "as_run": ["Our DFT code calculated the response to a field and the vibrations at Γ by perturbation theory in HSE06+D3, for the relaxed crystal. The force constants come from a coarser k-mesh than usual, and are corrected by the change that r²SCAN shows between the two."], "by_quantity": ["birefringence: HSE06+D3, of the electrons alone, at long wavelengths; in size", "refractive index: HSE06+D3, of the electrons alone, at long wavelengths"], "in_general": "Perturbation theory gives the electronic permittivity and, except in most magnets, the Born charges. Where it can't take the ground state's functional, another stands in. Harmonic vibrations give the ions' part. Against measurements, r²SCAN's electronic permittivity was typically 5% off (HSE06's 2%), at worst 31% high or 66% low, and the top frequency 3%. Across 120 crystals, r²SCAN's static permittivity was typically 4% off below 20, and 21% above. Our DFT code gives the electrons' response and force constants. A repeat uses VASP. Our own scripts take slopes where runs give only forces or Berry phases, impose symmetry and sum rules, find the modes, and apply Gonze and Lee's formulas."}, "notes": ["Our DFT code calculated the response to a field and the vibrations at Γ by perturbation theory in HSE06+D3, for the relaxed crystal. The force constants come from a coarser k-mesh than usual, and are corrected by the change that r²SCAN shows between the two."], "structure": {"cell": {"a": 4.465, "b": 5.334, "c": 8.338}, "sites": [["Mg", "2a", 0, 0, 0], ["Mg", "4f", 0, 0.5, 0.1867], ["B", "4g", 0.4524, 0.2571, 0], ["O", "4g", 0.2515, 0.6772, 0], ["O", "8h", 0.2032, 0.7041, 0.3604]], "relaxed_in": "HSE06+D3", "starting_structure": "a measured one from the Crystallography Open Database"}, "values": {"electronic_permittivity": 2.71, "static_permittivity": 6.9, "refractive_index": 1.647, "birefringence": 0.021, "lowest_optical_vibration_at_Γ_in_cm⁻¹": 158, "highest_vibration_at_Γ_without_the_longitudinal_shift_in_cm⁻¹": 1364, "highest_vibration_at_Γ_with_the_longitudinal_shift_in_cm⁻¹": 1459}, "notes_on_the_results": {"notes": ["Electronic permittivity ε∞, with the ions held: 2.76 along a, 2.70 along b and 2.69 along c, with a mean of 2.71. Well below the gap and above the vibrations, the mean gives a refractive index of 1.647, and the birefringence is 0.021.", "Born charges in e, as means over directions: Mg1 +2.00 (principal values +1.62, +2.13 and +2.25), Mg2 +2.12, B +2.13 (principal values +1.40, +2.32 and +2.66), O1 −1.80 (principal values −2.44, −1.68 and −1.29), O2 −1.72 (principal values −2.24, −1.52 and −1.41).", "Static permittivity, with the ions free and the cell held: 7.20 along a, 6.90 along b and 6.70 along c, with a mean of 6.93. Of the 4.22 that the ions add to the mean, 0.77 comes from the vibration at 382 cm⁻¹ (kinetic energy 58% Mg and 41% O), 0.62 from that at 354 cm⁻¹ (73% Mg and 22% O) and 0.53 from that at 444 cm⁻¹ (53% Mg and 44% O). The lowest vibration that adds 0.1 or more is at 158 cm⁻¹ (59% O, 28% Mg and 13% B), and adds 0.15. The polar vibrations' mean frequency, weighted by what each adds and taken over inverse squares, is 355 cm⁻¹.", "Optical vibrations at Γ, without the longitudinal shift, run from 158 to 1364 cm⁻¹, and number 63. The lowest one's kinetic energy is 59% O, 28% Mg and 13% B, and the highest one's 70% B and 29% O. With the field that a long polar wave brings, the highest frequency in any direction is 1459 cm⁻¹."]}, "run_times": {"this_calculation": ["Our DFT code, HSE06+D3 DFPT Γ-point phonons with their ground state (22 atoms, 16 k-points): 6.0 min on 16 vCPUs (Intel Xeon).", "Our DFT code, r²SCAN DFPT Γ-point phonons with their ground state, 2 runs (22 atoms): 34 s (16 k-points) and 35 s (48 k-points) on 16 vCPUs.", "Our DFT code, HSE06 single point (22 atoms, 18 k-points): 6 s on 16 vCPUs (AMD EPYC).", "Our DFT code, HSE06 DFPT permittivity and Born charges with their ground state (22 atoms, 18 k-points): 2.0 min on 16 vCPUs (AMD EPYC).", "Together these used 2.5 vCPU-hours."]}}